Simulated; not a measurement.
{"formula": "ScFe6P4", "space_group": "P-6m2", "property": "magnetic ground state among collinear orders", "method": {"name": "r²SCAN", "program": "dft", "known_error": "On metals of V to Ni other than oxides and halides in our tests, it told rightly whether a magnet has a net moment or is an antiferromagnet in 82 of 96, made strong magnets' net moments 14% too large on average, and gave moments to 13 of 22 that have no magnetic order. Its competing phases and elements may have used any of our builds. Put on one zero, their energies agreed within 0.13 meV per atom in nine of ten, but about one magnetic run in fifty ended in another state."}, "notes": ["The moments are spins alone, and a site's is that within a sphere whose radius is about 0.4 of its atom's shortest bond.", "A label such as Fe1 counts that element's sites, in the structure's order.", "r²SCAN puts the magnetic metals Cr, Fe and Co too low in energy beside many of their compounds, so one that has been made can seem unstable, most of all where that element is among its competing phases.", "Plain r²SCAN's moments in the antiferromagnetic metals that we tested were about right where the measured ones are large, but 1 to 2 μB too high where those are about 2 μB or less. Plain r²SCAN also gives moments, small or large, to many metals that have no magnetic order."], "caution": "Some of these results are doubtful; see the notes after them.", "values": {"magnetic_order": "antiferromagnetic", "kind_of_order_is_decided_in_this_method": true, "net_moment_μB_per_formula_unit": 0.0, "site_moments_μB": {"Fe1": [2.24, -2.24, 2.18, -2.18], "Fe2": [1.32, -1.32, 1.26, -1.26]}, "list_of_orders": [{"order": "the ground state's order (spins opposed in none of the Fe1–Fe1 pairs at 2.48 Å, none of the Fe2–Fe2 pairs at 2.55 Å, half of the Fe1–Fe2 pairs at 2.70 Å and 2/3 of the Fe2–Fe2 pairs at 3.98 Å)", "energy_meV_per_magnetic_atom": -7.5}, {"order": "spins opposed in none of the Fe1–Fe1 pairs at 2.48 Å, none of the Fe2–Fe2 pairs at 2.55 Å, half of the Fe1–Fe2 pairs at 2.70 Å and none of the Fe2–Fe2 pairs at 3.98 Å", "energy_meV_per_magnetic_atom": -2.4}, {"order": "spins opposed in none of the Fe1–Fe1 pairs at 2.48 Å, none of the Fe2–Fe2 pairs at 2.55 Å, all of the Fe1–Fe2 pairs at 2.70 Å and none of the Fe2–Fe2 pairs at 3.98 Å", "energy_meV_per_magnetic_atom": 0}]}, "structure": {"cell": {"a": 6.566, "c": 3.525}, "sites": [["Sc", "1a", 0, 0, 0], ["Fe", "3j", 0.5419, 0.4581, 0], ["Fe", "3k", 0.2032, 0.7968, 0.5], ["P", "1c", "1/3", "2/3", 0], ["P", "3k", 0.82, 0.18, 0.5]], "relaxed_in": "r²SCAN", "starting_structure": "a calculated one, made by putting other elements into a structure from the Materials Project or the Crystallography Open Database and relaxing it with the learned potential PET-OMat"}, "ground_state": {"method": "r²SCAN", "program": "dft", "energy_above_hull_meV_per_atom": 27}, "notes_on_the_results": {"notes": ["By their coarse meshes of k-points, the list's energies can be several meV off.", "Spins are parallel out to 2.56 Å, and opposed in half of the Fe1–Fe2 pairs at 2.72 Å and in all of the Fe1–Fe1 pairs at 3.52 Å.", "This is the lowest state found from 21 collinear starts. The list's distances and energies, per Fe, are from rougher runs with fewer k-points, on the structure relaxed from parallel spins. With the two compared states relaxed and with the full k-points, this state lies 55 meV per Fe below parallel spins. The list leaves out further states, from +10.0 up.", "In its magnetic order, a distortion strains the crystal by up to 0.3% and shifts atoms by up to 0.02 Å, which is averaged out in the structure that is given."]}}